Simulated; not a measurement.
{"formula": "HgMn(SeCN)4", "space_group": "I-4", "property": "altermagnetism and spin splitting", "method": {"name": "r²SCAN", "program": "dft", "known_error": "Its classing of a given order agreed with a second analysis for all 137 antiferromagnets in our tests, so it is as sure as the calculated order and structure."}, "notes": ["The values leave out spin–orbit coupling.", "The remaining notes are on the crystal's structure and ground state.", "r²SCAN can choose the wrong magnetic order, or give one to a crystal that really has none."], "caution": "The crystal's structure or ground state is in some doubt; see the notes after the results.", "structure": {"cell": {"a": 11.47, "c": 4.817}, "sites": [["Hg", "2a", 0, 0, 0], ["Mn", "2c", 0, 0.5, 0.25], ["C", "8g", 0.0728, 0.2792, 0.885], ["N", "8g", 0.0448, 0.361, 0.0123], ["Se", "8g", 0.1184, 0.1555, 0.6852]], "relaxed_in": "r²SCAN", "starting_structure": "a measured one from the Crystallography Open Database"}, "values": {"is_altermagnet": false, "largest_spin_moment_within_a_sphere_μB": 3.92}, "ground_state": {"method": "r²SCAN", "program": "dft", "energy_above_hull_meV_per_atom": 329, "magnetic_order": "antiferromagnetic"}, "notes_on_the_results": {"notes": ["In the calculated order, spins are parallel out to 4.82 Å, and opposed in half of the Mn–Mn pairs at 8.46 Å and in none at 9.63 Å. The real crystal's pattern can be another.", "It isn't an altermagnet, since a translation takes one spin's atoms to the other's, which makes the two spins' bands the same at every k-point. None of the orders that were searched is one.", "The remaining notes are on the crystal's structure and ground state.", "Its volume ends 5% larger than in the measured structure from which it began, which is beyond the usual error.", "Without a U, the gap in r²SCAN of a compound with moments on an open d shell can be several times too narrow."]}}